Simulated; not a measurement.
{"formula": "In2GeS4", "space_group": "C2/m", "property": "spin–orbit splittings at the band edges", "method": {"name": "r²SCAN with spin–orbit coupling", "program": "dft", "known_error": "In our tests on 11 semiconductors with no atom heavier than tellurium, r²SCAN's split-off energies were typically 5% under the measured ones (in Carrier and Wei, arXiv:cond-mat/0403409), while its gaps are usually too narrow, and its spin splittings have had only one test against measurement (Sakano et al., arXiv:1205.3005)."}, "notes": ["The bands, and so the gap, were made self-consistent with spin–orbit coupling, with no atom moved.", "The crystal has an inversion, which with time reversal keeps every level twofold, so no band's spins are split.", "Coordinates of k are in the reciprocal axes of the conventional cell."], "caution": "The crystal's structure or ground state is in some doubt; see the notes after the results.", "structure": {"cell": {"a": 13.735, "b": 3.85, "c": 6.51, "beta": 114.57}, "sites": [["In", "4i", 0.2741, 0, 0.2865], ["Ge", "2a", 0, 0, 0], ["S", "4i", 0.1263, 0, 0.4474], ["S", "4i", 0.3612, 0, 0.007]], "relaxed_in": "r²SCAN", "starting_structure": "a calculated one from the Alexandria database"}, "values": {"r²SCAN_gap_without_the_coupling_eV": 0.77, "r²SCAN_gap_with_the_coupling_eV": 0.77, "valence_top_at": "near k = (0, 0.22, 0.5)", "conduction_bottom_at": "zone-boundary point k = (0.5, 0.5, −0.5)", "valence_spin_splitting_meV": 0, "valence_spin_splitting_coefficient_α_eV_Å": 0, "conduction_spin_splitting_meV": 0, "conduction_spin_splitting_coefficient_α_eV_Å": 0}, "ground_state": {"method": "r²SCAN", "program": "dft", "energy_above_hull_meV_per_atom": 80, "magnetic_order": "none"}, "notes_on_the_results": {"notes": ["Without the coupling, neither edge is a threefold level that lies clear of the other bands, so no split-off energy is given.", "The remaining notes are on the crystal's structure and ground state.", "Another structure of this formula, one built by analogy with a form of PbIn₂S₄, in space group Pnma, lies 38 meV per atom below the crystal.", "At its size, the gap in r²SCAN is typically 20 to 40% too narrow, by our tests, and can be under half the real one."]}, "run_times": {"this_property": ["r²SCAN+SOC single point with band energies (7 atoms, 96 k-points, with a search for the band edges over many further k-points): 9 s on 16 vCPUs (AMD EPYC)."]}}